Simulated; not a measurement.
{"formula": "BP", "space_group": "F-43m", "property": "point defect", "of": {"defect": "C on P's site"}, "method": {"name": "r²SCAN supercell at one k-point, searched from several starting structures in PBEsol, corrected for its size, and set against HSE06's band edges, with the energies of the states that are stable or nearly so from a larger supercell of 128 atoms", "program": "VASP 6.6.1, with our DFT code for the band edges and the permittivity, and pydefect 0.10.1 for the correction", "known_error": "Twenty-four acceptors' levels were 0.26 eV from measured ones on average, and mostly too deep; formation energies were 0.5 eV off for Schottky and Frenkel pairs, nearly all in halides, and a like calculation of neutral oxygen vacancies was 0.8 eV off; those tests had no larger supercell, with which 21 acceptors' error fell from 0.22 to 0.16 eV."}, "notes": ["Charges from +1 to −1 were calculated, in a supercell of 54 atoms whose images lie 9.6 Å apart. There, at one mean-value k-point, away from Γ, VASP relaxed six defect structures with PBEsol, and then, with r²SCAN, the best at each charge that the defect held. A relaxation stops, often at its first step in the second functional, once it is predicted to gain under 4 meV more in the first or 8 meV in the second, and that gain is counted. One that runs out of steps may have up to 50 meV left. The size correction (after Kumagai and Oba) uses a static permittivity of 8.8.", "Only the nearest neighbours are listed, so longer bonds may be left out.", "The remaining notes are on the crystal's structure and ground state.", "The gap in r²SCAN is typically 20 to 30% too narrow, by our tests."], "caution": "Some of these results are doubtful; see the notes after them.", "values": {"host_band_gap_eV": 1.96, "stable_charges": [0, -1], "transition_levels": [{"charges": "0/-1", "above_valence_band_eV": 0.1, "below_conduction_band_eV": 1.86, "kind": "shallow acceptor"}], "formation_energy_with_fermi_level_at_valence_band_top_eV": {"0": 2.37, "-1": 2.47}, "formation_energy_with_fermi_level_in_mid_gap_eV": 1.49, "growth_for_these_energies": {"favours_the_defect": "most", "chemical_potentials_from_elements_at_0_K_eV": {"C": 0.0, "P": -0.71}, "in_equilibrium_with": ["elemental C", "solid B₆P from the Materials Project"]}}, "structure": {"cell": {"a": 4.537}, "sites": [["B", "4a", 0, 0, 0], ["P", "4c", 0.25, 0.25, 0.25]], "relaxed_in": "r²SCAN", "starting_structure": "a measured one from the Crystallography Open Database"}, "ground_state": {"method": "r²SCAN", "program": "our DFT code", "energy_above_hull_meV_per_atom": 0, "magnetic_order": "none"}, "notes_on_the_results": {"notes": ["Aligned by the mean electrostatic potential, HSE06's valence-band top lies 0.39 eV below r²SCAN's, and its conduction-band bottom 0.13 eV above r²SCAN's, whose gap is 1.44 eV with the supercell's settings. Unless it is said below, a deep level stays put while those edges move, so its depth changes by that edge's shift.", "With r²SCAN, VASP also relaxed the states that are stable or nearly so in a larger supercell, of 128 atoms whose images lie 12.8 Å apart, and corrected them likewise. That changed their energies by −0.17 eV at +1 and −0.10 eV at −1. The results include those changes, while the structures and any other state's energy are the first cell's. Counting from the valence-band top, the first cell alone gave (0/−1) shallow, about 0.1 eV from the valence-band top by a hydrogen-like model.", "The level (0/−1) is shallow: no deeper state of its hole was found by a search that began in PBEsol, and a hydrogen-like model with a calculated band mass of 0.6 free-electron masses binds it by roughly 0.1 eV.", "At a charge of −1, it has 4 B at 1.72 Å, where P had 4 B at 1.96 Å.", "With the Fermi level at the valence-band top, the formation energy is 2.42 eV at a charge of +1. By these runs that charge is never stable, and in a larger cell the defect may not keep it."]}, "run_times": {"this_property": ["Our DFT code, r²SCAN single point (2 atoms, 7×7×7 k-mesh): 2 s on 4 vCPUs (AMD EPYC).", "Our DFT code, HSE06 single point with band energies (2 atoms, 9×9×9 k-mesh, bands at 3 k-points): 10 s on 16 vCPUs (AMD EPYC).", "Our DFT code, r²SCAN single point with band energies (2 atoms, 9×9×9 k-mesh, bands at 4 k-points): 2 s on 4 vCPUs (AMD EPYC).", "Our DFT code, r²SCAN DFPT Γ-point phonons, permittivity and Born charges with their ground state (2 atoms, 7×7×7 k-mesh, 7×7×7 k-mesh for the density and further k-points of its own for the field's response): 4 s on 4 vCPUs (AMD EPYC).", "pydefect, finite-size charge corrections, 8 runs: 2 s each on 4 vCPUs (AMD EPYC), summing to 16 s.", "Its runs, timed or not, include those on the perfect crystal, and any on an element, but not those behind its hull of competing phases."]}}